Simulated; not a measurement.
{"formula": "NiIrSi2", "space_group": "Pmm2", "property": "optical response and colour of a metal", "method": {"name": "r²SCAN", "program": "dft", "known_error": "In our tests on 21 metals, its reflectance near 633 nm missed the measured one by 4 percentage points in the median, but by 19 to 28 in copper, TiN and AuAl₂, and in an earlier test by 38 in VN."}, "notes": ["The spectrum is that of independent particles, without local fields or spin–orbit coupling. The free electrons' damping isn't calculated, but taken as 0.1 eV. The transitions between bands are smeared by 0.1 eV, and their lifetimes, which would smooth peaks and dips, are left out.", "A reflectance is a flat surface's at normal incidence, and the colour is that of its mirror reflection in daylight. They and ε are means over polarisations. The film is free-standing and has that mean ε, and the sunlight is AM1.5G. The sphere is far smaller than the wavelength, and a value for a range is a mean over photon energy. The dip is the lowest clear local minimum from 390 to 750 nm, and its place is only rough.", "The lowest plasmon is taken as the first energy at which ε₁ rises through zero with an ε₂ under 2, or under 5 if that zero is sharp. The strongest peak of energy loss can lie far higher. Over 8 eV ε₁ often grazes zero, so the plasmon can be many eV wide, and another zero could have counted. Its energy hasn't been tested against measurement."], "values": {"unscreened_plasma_energy_of_free_electrons_eV": 4.8, "least_unscreened_plasma_energy_over_polarisations_eV": 3.84, "polarisation_of_plasmon_and_onset": "along b", "lowest_plasmon_eV": 22.64, "interband_onset_eV": null, "reflectance_percent": {"450 nm": 48, "550 nm": 50, "633 nm": 44, "650 nm": 44}, "permittivity_at_633_nm": {"ε1": 13, "ε2": 15}, "dip_in_reflectance": {"wavelength_nm": 660, "reflectance_percent": 44}, "interband_ε2": {"0.5 eV": 3.4, "0.75 eV": 7.8, "1 eV": 17, "1.25 eV": 19, "1.5 eV": 17, "2 eV": 16, "3 eV": 18, "5 eV": 13}, "colour_CIELAB": {"L*": 75, "a*": -3, "b*": 0, "C*": 3}, "sunlight_absorbed_by_an_opaque_piece_percent": 50, "daylight_through_a_10_nm_film_percent": 22, "width_of_hyperbolic_range_eV": 0.07, "absorption_of_a_small_sphere_in_water_um2_per_um3": {"400 to 700 nm": 10, "700 to 1350 nm": 5.7}, "mean_interband_ε2_from_800_to_2500_nm": 14}, "structure": {"cell": {"a": 2.908, "b": 3.475, "c": 4.936}, "sites": [["Ni", "1a", 0, 0, 0], ["Ir", "1d", 0.5, 0.5, 0.3469], ["Si", "1a", 0, 0, 0.5357], ["Si", "1d", 0.5, 0.5, 0.848]], "relaxed_in": "r²SCAN", "starting_structure": "a calculated one from the Alexandria database"}, "ground_state": {"method": "r²SCAN", "program": "dft", "energy_above_hull_meV_per_atom": 140, "magnetic_order": "none"}, "notes_on_the_results": {"notes": ["The free electrons' plasma energy is 4.80 eV (3.8 along a, 5.5 along b and 4.9 along c). The plasmon is given for light polarised along b, where the crystal conducts best. That polarisation's ε₁ first rises through zero at 0.94 eV, but with an ε₂ of 18 that is too damped to count as a plasmon. The lowest zero that is sharp, or has little loss, is the plasmon at 22.64 eV.", "Up to 8 eV, the mean ε₂ of the transitions between bands has local peaks of 20 at 1.2 eV and 22 at 2.3 eV. For light polarised along b, the ε₂ of the transitions between bands is already over 1 at 0.3 eV, the lowest energy that is looked at, so no onset is given. A clear window, in which it stays under 1 just above the plasmon, is looked for only where the plasmon lies under 5 eV.", "At 633 nm, depending on the polarisation, it reflects 43% along a, 43% along b and 48% along c, a contrast of 5 points.", "Between 0.5 and 5 eV, a small sphere of it in water absorbs with its most prominent peak at 0.89 eV, where its cross-section for each volume is 5.5 μm² per μm³ and ε is −3.8 + 11i for the polarisation that absorbs most. By 5 eV that cross-section has risen further, to 33. The sphere's plasmon needs ε₁ near −3.5 and a small ε₂.", "From 0.73 eV to 0.80 eV the crystal is hyperbolic: ε₁ is negative for one polarisation and positive for another, and in both larger in size than ε₂. The loss matters least at 0.79 eV, where ε is 17 + 16i along a, −13 + 14i along b and −13 + 12i along c. Its lower end is set by the positive ε₁, and just beyond it ε is 12 + 12i along a. Its upper end is set by the negative ε₁, and just beyond it ε is −11 + 11i along c.", "The remaining notes are on the crystal's structure and ground state.", "Another structure of this formula, one from our own calculations in space group Pmn2_1, lies 140 meV per atom below the crystal."]}, "run_times": {"this_property": ["r²SCAN single point with independent-particle optics (4 atoms, 1,176 k-points, 588-point k-mesh for the optics, 49 bands, k·p interpolation between the k-points): 36 s on 4 vCPUs (Intel Xeon)."]}}